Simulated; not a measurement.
{"formula": "Li2C6H4O8S2·2H2O", "space_group": "P-1", "property": "lattice thermal conductivity", "of": {"temperature_K": 300}, "method": {"name": "the phonons' Boltzmann equation with three-phonon, four-phonon and isotope scattering, and wave-like tunnelling between branches, on forces from r²SCAN+rVV10", "program": "The DFT code, phono3py 4.13 and FourPhonon 1.3, with our own scripts for the force constants", "known_error": "In our tests near 300 K, some in PBEsol, crystals that were too anharmonic for this method or had imaginary modes came out at 0.3 to 4 times the measured value."}, "notes": ["An element's sites are numbered in the order in which the structure lists them.", "Wavevectors q are in the reciprocal axes of the conventional cell.", "The remaining notes are on the crystal's structure and ground state.", "The gap in r²SCAN+rVV10 is typically 20 to 30% too narrow, by our tests."], "caution": "Some of these results are doubtful; see the notes after them.", "structure": {"cell": {"a": 4.686, "b": 7.057, "c": 8.341, "alpha": 92.62, "beta": 95.51, "gamma": 101.29}, "sites": [["Li", "2i", 0.1804, 0.3529, 0.4726], ["H", "2i", 0.0032, 0.0753, 0.2818], ["H", "2i", 0.2344, 0.9757, 0.6078], ["H", "2i", 0.3348, 0.8078, 0.9541], ["H", "2i", 0.3718, 0.7324, 0.6853], ["C", "2i", 0.4065, 0.6729, 0.9729], ["C", "2i", 0.4048, 0.5984, 0.1241], ["C", "2i", 0.5022, 0.5744, 0.8471], ["O", "2i", 0.11, 0.8623, 0.6471], ["O", "2i", 0.0796, 0.5903, 0.3586], ["O", "2i", 0.1892, 0.8893, 0.2162], ["O", "2i", 0.4387, 0.2068, 0.5987], ["O", "2i", 0.5074, 0.641, 0.6972], ["S", "2i", 0.298, 0.7291, 0.2853]], "relaxed_in": "r²SCAN+rVV10", "starting_structure": "a measured one from the Crystallography Open Database"}, "values": {"conductivity_W_per_m_K": null}, "ground_state": {"method": "r²SCAN+rVV10", "program": "dft", "energy_above_hull_meV_per_atom": 126, "magnetic_order": "none"}, "notes_on_the_results": {"notes": ["The conductivity isn't settled, since the calculation gives its phonons a mean width of 8.5% of their frequencies, which is too wide for the method, whose limit is 8%. That width may be the method's error, since the crystal has stiff bonds, with phonons up to 3561 cm⁻¹, and where such bonds swing, as in a molecular ion, this method can overstate four-phonon scattering. Without four-phonon scattering, whose calculated rates are unsure once they are so high, the mean width would be 2.8%. The fitted force constants give no imaginary phonon.", "Much of the heat would pass by tunnelling between modes, which this method overestimates in a crystal of weakly bound layers, chains or molecules. The solution itself came to 2.15 W/(m K), as a mean over directions. That and the figures below may be far off, and count as no values. In our tests, crystals that were too anharmonic mostly came out at 0.4 to 0.9 times their measured conductivities, but CuI at 4 times. The force constants were fitted to the forces in 142 randomly displaced supercells, with Born charges found by perturbation theory with r²SCAN.", "By direction, the solution came to 2.20 W/(m K) along a, 2.12 along b and 2.37 along c, and its principal values are 1.47, 1.89 and 3.09. The lowest lies 35° from the normal to b and c. The lowest isn't settled, since much of it is tunnelling between modes, which this method overestimates across weakly bound layers or chains.", "The heat capacity is 2.11 MJ/(m³ K). In displacements as large as classical thermal motion's, the cubic forces are 14% of the harmonic ones. The strongest bonds set that figure, which says little of a loosely held atom. Over all the modes, most of which carry little heat, the phonons' widths are on average 8.5% of their frequencies, and would be 2.8% without four-phonon scattering. Four-phonon collisions make 22% of the scattering of those that carry the heat.", "Half of the heat is carried by phonons below 48 cm⁻¹, and nine tenths below 170, in a spectrum that reaches 3561 and whose widest gap runs from 1689 to 3181. Half is carried by free paths of over 14 nm, in modes that hold 0.82% of the heat capacity. Half is carried by phonons that are faster than 2.6 km/s, and half by those that live longer than 4.8 ps. These medians follow whichever modes still carry the heat, so more scattering can raise them.", "By frequency, in steps of 25 cm⁻¹ from zero, the shares of the heat are 11, 44, 21, 6, 3, 2, 3, 2, 2 and 1%, with 5% above 250. By branch, counted from the lowest at each wavevector, the first 6 carry 33, 27, 20, 3, 2 and 1%, and the other 78 together 15%.", "These are the 8 modes with the largest shares of the heat on this mesh of 225 wavevectors, each with its number of equivalent wavevectors, its frequency, speed and lifetime, and their joint share: branch 3 at q = (0, 1/5, 0), ×2, 48 cm⁻¹, 5.1 km/s, 8.8 ps, 4.2%; branch 1 at q = (0, 0, 1/5), ×2, 15 cm⁻¹, 2.4 km/s, 47 ps, 4.1%; branch 2 at q = (0, 0, 1/5), ×2, 28 cm⁻¹, 3.6 km/s, 16 ps, 3.2%; branch 2 at q = (1/9, 0, 0), ×2, 26 cm⁻¹, 3.9 km/s, 12 ps, 2.9%; branch 3 at q = (1/9, 0, 0), ×2, 36 cm⁻¹, 4.8 km/s, 7.7 ps, 2.7%; branch 1 at q = (1/9, 0, 0), ×2, 18 cm⁻¹, 2.6 km/s, 25 ps, 2.5%; branch 1 at q = (0, 1/5, 0), ×2, 20 cm⁻¹, 1.9 km/s, 27 ps, 1.8%; branch 1 at q = (1/9, 0, −1/5), ×2, 34 cm⁻¹, 3.3 km/s, 11 ps, 1.8%. The modes nearest Γ also stand for the longer waves that the mesh misses, so their shares, and those of the lowest frequencies, depend on the mesh. The four-phonon rates are sampled at random, so the lifetime and share of a mode that is scattered mostly that way can be far off.", "It would be 25% higher without four-phonon scattering, the same with one isotope of each element, and the same by relaxation times, which treat every collision as resisting the flow. Tunnelling between modes gives 29% of it, or 0.63 W/(m K), which is left out of the shares of the heat above. Our own correction for the longest sound waves, which phono3py's mesh samples poorly, gives 13% of the conductivity. In grains of 100 nm, whose walls scatter every phonon, it is 1.86 W/(m K), or 87% as much. That includes 0.63 W/(m K) of tunnelling, which was calculated again with the walls' scattering added to the modes' widths. Of the heat in those grains, tunnelling aside, half is carried below 53 cm⁻¹ and nine tenths below 195, and the lowest three branches carry 75%. Tunnelling isn't calculated again for the mean values without four-phonon scattering and with one isotope of each element, but is held at 0.63 W/(m K).", "By the fitted force constants, the lowest optical mode at Γ is 72 cm⁻¹, with 68% of its kinetic energy on O (23% on O5 and 12% on O2) and 20% on S; and the lowest mode of the waves that double the cell, at q = (0, 0, 1/2), is 31 cm⁻¹, with 64% of its kinetic energy on O (13% on O2 and 13% on O4) and 22% on S. Under 40 cm⁻¹ the fit can be off by tens of cm⁻¹, and can hide a weak instability. A mode can be low because its atoms are heavy, so these shares needn't show which atom is held most loosely.", "At 300 K its phonons are strongly damped. Heat then also shifts their frequencies, which is left out, and can change the value by a third or more. The widths and the four-phonon share may be too high, and the conductivity too low, since the crystal has stiff bonds, with phonons up to 3561 cm⁻¹, and where such bonds swing, as in a molecular ion, this method can overstate four-phonon scattering. Hydrogen's zero-point motion is large, and its effect on the force constants is left out. In our test, r²SCAN gave LiH 1.5 times its measured conductivity, and NaH 3 times a pressed pellet's.", "In its harmonic spectrum, by frozen waves, a mode at Γ or on the zone's boundary is too soft, beside the calculation's noise, to be sure of its frequency or that it's real."]}, "run_times": {"this_property": ["Drawing of randomly displaced supercells: 5 s on 4 vCPUs (Intel Xeon).", "r²SCAN+rVV10 single point, 146 runs: from 5 s (140 atoms, 2 k-points) to 18 s (140 atoms, 2×2×2 k-mesh) on 16 vCPUs (AMD EPYC), summing to 23 min.", "r²SCAN DFPT permittivity and Born charges with their ground state (28 atoms, 40 k-points, further k-points of its own for the field's response): 17 s on 16 vCPUs (AMD EPYC).", "phono3py and FourPhonon, phonon Boltzmann transport with three-phonon scattering and randomly sampled four-phonon processes, after a fit of force constants to given forces (28 atoms, 225 three-phonon q-points): 21 min on 32 vCPUs (AMD EPYC).", "Together these used 17 vCPU-hours."]}}